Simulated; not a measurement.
{"formula": "BaB2O4", "space_group": "Pbcn", "property": "large polarons", "method": {"name": "r²SCAN, by Fröhlich's model and Feynman's solution of it, from the band masses, the Born charges and the vibrations at Γ", "program": "dft", "known_error": "In our tests on six simple semiconductors and halides, the electrons' coupling lay within 20% of the value that follows from measurements in five (listed by Devreese, arXiv:cond-mat/0004497) and was half of it in CuCl (whose measured phonon we took from memory), and holes, edges of d or f bands and compounds of Pb, Bi or Po weren't tested."}, "notes": ["Masses are in electron masses, at the polar phonons' energy from each band edge, and α is the Fröhlich coupling. The model leaves out short-range forces, which can trap a carrier whatever its α.", "Here k is in the reciprocal vectors of the cell that is given.", "The remaining notes are on the crystal's structure and ground state.", "The gap in r²SCAN is typically 20 to 30% too narrow, by our tests."], "structure": {"cell": {"a": 12.502, "b": 4.415, "c": 7.155}, "sites": [["Ba", "4c", 0, 0.24, 0.25], ["B", "8d", 0.1964, 0.3296, 0.6181], ["O", "8d", 0.0962, 0.2404, 0.5898], ["O", "8d", 0.2143, 0.3559, 0.1369]], "relaxed_in": "r²SCAN", "starting_structure": "a guess, made by putting other elements into another crystal's structure, and relaxing or resizing it with learned potentials"}, "values": {"electron_frohlich_coupling": 2.9, "electron_polaron_binding_meV": 160, "electron_polaron_mass_m_e": 1.0, "hole_frohlich_coupling": 8.7, "hole_polaron_binding_meV": null, "hole_polaron_mass_m_e": null, "mean_longitudinal_polar_phonon_meV": 52}, "ground_state": {"method": "r²SCAN", "program": "dft", "energy_above_hull_meV_per_atom": 18, "magnetic_order": "none"}, "notes_on_the_results": {"notes": ["ε∞ is 2.66 and ε₀ is 6.65, and 1/ε∞ − 1/ε₀, as a mean over directions, is 0.226. The longitudinal polar modes that screen most lie between 23 and 184 meV. One mean stands for them only roughly.", "Electrons, at Γ: the conductivity mass is 0.54, and α uses ⟨√m⟩² = 0.54. Summed over the polar modes, α is 2.90, and with a mean phonon of 53 meV the length √(ħ/2mω) is 11.6 Å. The polaron is bound by 160 meV, and its mass is 1.0.", "Holes, at the zone-boundary point k = (0, 0.5, 0): the conductivity mass is 3.9, and α uses ⟨√m⟩² = 4.6, over 2 bands. Summed over the polar modes, α is 8.70, and with a mean phonon of 50 meV the length √(ħ/2mω) is 4.1 Å. The polaron is bound by 549 meV, and its mass is 340. With the band's anisotropy, the coupling adds to the polaron's mass, to first order, as α = 11.91 would in a round band. The bands' mixing, which is left out, would make the polaron heavier. By direction and band, the masses run from about 0.89 to 18 or more, so one mass stands for them only roughly. The polaron's binding and mass count as no value, since so strongly coupled a carrier may well trap itself and hop, which a large polaron's model doesn't describe. Another valley at Γ, 0.06 eV further from the gap, is left out.", "Each band within 0.12 eV of an edge is calculated out to 0.4 Å⁻¹ from it, and interpolated smoothly between the calculated directions. The conductivity mass is from the carriers' mean squared speed in those bands, by Boltzmann's weights. Their kT is set to two fifths of the phonons' energy, so that a parabolic band's current would be carried at that energy.", "For the coupling and the range of masses, a band is taken as a parabola in each direction, which understates α and the polaron's mass where it flattens further out. Where it doesn't reach the phonons' energy, the parabola is fitted where it comes nearest to that, and is rough. In the coupling, a split-off band counts by its Boltzmann factor at 300 K, or is left out if it's over 0.04 eV away and flat in some direction. A polaron's mass is the conductivity mass times the factor that Feynman's whole solution gives for the ellipsoid that best fits its band.", "The remaining notes are on the crystal's structure and ground state.", "The crystal lies 18 meV per atom above another structure of this formula, one from our own calculations in space group P2_1/c.", "Another structure of this formula, a measured one (COD 2015570) in space group R3c, lies 9 meV per atom below the crystal."]}, "run_times": {"this_property": ["r²SCAN DFPT Γ-point phonons, permittivity and Born charges with their ground state (28 atoms, 30 k-points, further k-points of its own for the field's response): 64 s on 16 vCPUs (Intel Xeon).", "r²SCAN single point with band energies, 4 runs (28 atoms, 30 k-points): from 13 s to 26 s (both of those: bands at 56 k-points) on 16 vCPUs (Intel Xeon), summing to 69 s.", "r²SCAN single point with band energies (28 atoms, 30 k-points, bands at 11 k-points): 19 s on 4 vCPUs (Intel Xeon).", "Together these used 37 vCPU-minutes."]}}